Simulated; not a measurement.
{"formula": "Rb6NbI12", "space_group": "R-3", "property": "magnetic ground state among collinear orders", "method": {"name": "r²SCAN+rVV10", "program": "dft", "known_error": "On oxides and halides that come out as metals without a U in our tests, it told rightly whether a magnet has a net moment or is an antiferromagnet in 25 of 44, and gave moments to 32 of 38 that have no magnetic order."}, "notes": ["The moments are spins alone, and a site's is that within a sphere whose radius is about 0.4 of its atom's shortest bond.", "A label such as I1 counts that element's sites, in the structure's order.", "The values with spin–orbit coupling rest on a further run, with no atom moved and the spins started along c. All the others leave it out.", "Without a U, r²SCAN+rVV10 can turn an insulating oxide or halide with moments into a metal.", "r²SCAN+rVV10 can give a metal moments that are too large, or that the real one lacks, and can choose the wrong order."], "caution": "Some of these results are doubtful; see the notes after them.", "structure": {"cell": {"a": 13.819, "c": 18.662}, "sites": [["Rb", "18f", 0.0669, 0.2799, 0.6086], ["Nb", "3a", 0, 0, 0], ["I", "18f", 0.0679, 0.287, 0.4182], ["I", "18f", 0.0849, 0.8976, 0.9122]], "relaxed_in": "r²SCAN+rVV10", "starting_structure": "a calculated one from the Alexandria database"}, "values": {"magnetic_order": "ferromagnetic", "kind_of_order_is_decided_in_this_method": true, "net_moment_μB_per_formula_unit": 1.0, "magnetisation_T": 0.011, "site_moments_μB": {"I1": 0.14}, "spin_polarisation_at_fermi_level_percent": -100, "whole_band_gap_of_the_insulating_spin_eV": 0.88, "with_spin_orbit": {"net_spin_moment_μB_per_formula_unit": 0.7}, "without_it_on_the_same_k_points": {"net_spin_moment_μB_per_formula_unit": 1.0}, "list_of_orders": [{"order": "parallel spins", "energy_meV_per_magnetic_atom": 0}, {"order": "no moments", "energy_meV_per_magnetic_atom": 9.1}]}, "ground_state": {"method": "r²SCAN+rVV10", "program": "dft", "energy_above_hull_meV_per_atom": 142}, "notes_on_the_results": {"notes": ["By their coarse meshes of k-points, the list's energies can be several meV off.", "The polarisation is averaged over about 0.1 eV, and is negative since it favours the minority spin.", "This is the lowest state found from four collinear starts. The list's distances and energies, per magnetic atom, are from rougher runs with fewer k-points, on the structure relaxed from parallel spins. With the two compared states relaxed and with the full k-points, the best other state lies 9.1 meV per magnetic atom higher. The atoms that count as magnetic here are half of the I.", "The ground state's Fermi level lies less than 0.1 eV below a gap of about 0.6 eV, with 1 hole between them for every 19 atoms. It is a half-metal, with its gap in the majority spin."]}}